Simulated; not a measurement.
{"formula": "CaMgAg4In2", "space_group": "R-3m", "property": "optical response and colour of a metal", "method": {"name": "r²SCAN", "program": "dft", "known_error": "In our tests on 21 metals, its reflectance near 633 nm missed the measured one by 4 percentage points in the median, but by 19 to 28 in copper, TiN and AuAl₂, and in an earlier test by 38 in VN."}, "notes": ["The spectrum is that of independent particles, without local fields or spin–orbit coupling. The free electrons' damping isn't calculated, but taken as 0.1 eV. The transitions between bands are smeared by 0.1 eV, and their lifetimes, which would smooth peaks and dips, are left out.", "A reflectance is a flat surface's at normal incidence, and the colour is that of its mirror reflection in daylight. They and ε are means over polarisations. The film is free-standing and has that mean ε, and the sunlight is AM1.5G. The sphere is far smaller than the wavelength, and a value for a range is a mean over photon energy. The dip is the lowest clear local minimum from 390 to 750 nm, and its place is only rough.", "r²SCAN puts the filled d bands of Ag too high, so any transitions from them begin too low, in a true metal by some tenths of an eV.", "The lowest plasmon is taken as the first energy at which ε₁ rises through zero with an ε₂ under 2, or under 5 if that zero is sharp. The strongest peak of energy loss can lie far higher. Over 8 eV ε₁ often grazes zero, so the plasmon can be many eV wide, and another zero could have counted. Its energy hasn't been tested against measurement."], "values": {"unscreened_plasma_energy_of_free_electrons_eV": 6.26, "least_unscreened_plasma_energy_over_polarisations_eV": 5.96, "polarisation_of_plasmon_and_onset": "none, as they are those of the mean ε", "lowest_plasmon_eV": 10.34, "interband_onset_eV": null, "reflectance_percent": {"450 nm": 63, "550 nm": 72, "633 nm": 71, "650 nm": 70}, "permittivity_at_633_nm": {"ε1": -16, "ε2": 22}, "dip_in_reflectance": {"wavelength_nm": 420, "reflectance_percent": 61}, "interband_ε2": {"0.5 eV": 61, "0.75 eV": 29, "1 eV": 22, "1.25 eV": 25, "1.5 eV": 22, "2 eV": 20, "3 eV": 10, "5 eV": 3.2}, "plasmonic_quality_−ε1/ε2_at_633_nm": 0.75, "colour_CIELAB": {"L*": 88, "a*": -2, "b*": 7, "C*": 7}, "sunlight_absorbed_by_an_opaque_piece_percent": 27, "daylight_through_a_10_nm_film_percent": 26, "width_of_hyperbolic_range_eV": 0.0, "absorption_of_a_small_sphere_in_water_um2_per_um3": {"400 to 700 nm": 17, "700 to 1350 nm": 4.5}, "mean_interband_ε2_from_800_to_2500_nm": 28}, "structure": {"cell": {"a": 4.814, "c": 24.22}, "sites": [["Ca", "3a", 0, 0, 0], ["Mg", "3b", 0, 0, 0.5], ["Ag", "6c", 0, 0, 0.1302], ["Ag", "6c", 0, 0, 0.3862], ["In", "6c", 0, 0, 0.2513]], "relaxed_in": "r²SCAN", "starting_structure": "a calculated one from the Alexandria database"}, "ground_state": {"method": "r²SCAN", "program": "dft", "energy_above_hull_meV_per_atom": 62, "magnetic_order": "none"}, "notes_on_the_results": {"notes": ["The free electrons' plasma energy is 6.26 eV (6.4 across c and 6.0 along c). With the transitions between bands, the lowest plasmon lies at 10.34 eV, where the mean ε₁ rises through zero and ε₂, with the free electrons' part, is 1.1.", "The mean ε₂ of the transitions between bands is already over 1 at 0.3 eV, the lowest energy that is looked at, so no onset is given. A clear window, in which it stays under 1 just above the plasmon, is looked for only where the plasmon lies under 5 eV.", "At 633 nm, depending on the polarisation, it reflects 69% across c and 76% along c, a contrast of 7 points.", "The absorption of a small sphere of it in water has no strong, clear peak between 0.5 and 5 eV, but rises to 144 μm² per μm³ by 5 eV. The sphere's plasmon needs ε₁ near −3.5 and a small ε₂."]}, "run_times": {"this_property": ["r²SCAN single point with independent-particle optics (8 atoms, 392 k-points, 114 bands, k·p interpolation between the k-points): 78 s on 4 vCPUs (AMD EPYC)."]}}